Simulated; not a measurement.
{"material": "Fm-3m ZrN(100) on I4₁md TaP(001)", "family": "joints between two conductors", "design": {"substrate": "TaP", "film": "ZrN", "fit": 1}, "method": "One abrupt interface between two stoichiometric slabs in vacuum, at 0 K, with the film strained to the substrate. Indices are on the axes of each space group's standard setting. Each crystal was relaxed beforehand in r²SCAN+rVV10 in VASP. The learned potential PET-MAD ranked its faces and endings, and with D3 chose the arrangement, and but for magnetic metals and some other magnets set the film's thinning and inner displacements and each slab's far face, which DFT holds as they are. On earlier builds of our DFT code (PAW, 480 eV, dipole correction), r²SCAN+rVV10 first relaxed up to 6 Å on each side of the interface, and the same atoms of each slab alone, for up to three pairs of endings. The reported pair is the one that then had the highest work of separation less the cost of its two cuts, which is the potential's less what the bare slabs gain in DFT. The (001) of TaP is cut with its metal outermost. Wherever its bare slab's outer plane isn't yet wholly of P, the method starts that slab again with its outer bilayer slid and turned over, so that each Ta lies over an atom of P in the next bilayer, and each P over one of Ta. The film is then joined to the substrate again. PET-MAD, with D3, tries 48 placings of the two relaxed slabs as rigid bodies, and r²SCAN+rVV10 relaxes the best. That cell ends 2.13 J/m² above the first, so the first is reported. In the reported joined cell, TaP's outer plane is still wholly of Ta. The other bare slab is the search's own, and may not be its lowest.", "check_against_measurements": {"summary": "The works were compared with published values for 30 pairs. The 6 pairs of solid elements, whose values rest on estimated surface energies, were 0.27 J/m² off (root mean square), but the 24 of a metal on a carbide, nitride or boride, mostly measured as liquid drops and then raised by 28% (the median by which the solid metals' calculated surface energies exceed their liquids' measured surface tensions), were 1.3 J/m² too high on average, and their differences hardly beat predicting none (1.15 against 1.26 J/m²). The work functions of 41 faces, nearly all of elements, were 0.31 eV off, and 0.11 eV too low on average. Works between other compounds, and the distance, are unchecked. About a fifth of the library was added after this comparison: most of its magnets, ordered alloys and semimetals, every crystal of over 24 atoms, and those with Pr, Nd or a noble gas.", "properties": {"work of separation": {"bar": "missed, with an error in a change of 1.18 J/m², against a bar of 0.45 and 1.44 for predicting no change", "least_change_taken_as_resolved": "1.45 J/m²"}, "contact potential": {"bar": "missed, with an error in a change of 0.41 eV, against a bar of 0.30 and 0.82 for predicting no change", "least_change_taken_as_resolved": "0.45 eV"}}}, "warnings": ["Nothing tests how far the two crystals would react in time, or whether this interface could be grown. Other faces, endings or oxygen contents can give very different values."], "caution": "Some of these results are doubtful; see the notes after them.", "substrate": {"formula": "TaP", "space_group": "I4_1md", "lattice_lengths_A": [3.318, 3.318, 11.35], "face": "(001)", "cells_in_the_ending": 1, "outer_planes_before_relaxing": "Ta, P at 0.9 Å, Ta at 2.8 Å", "on_the_relaxed_bare_face": "each element's outermost atom lies at a depth of 0.0 Å for P and 0.9 Å for Ta", "bare_work_function_eV": 4.44}, "film": {"formula": "ZrN", "space_group": "Fm-3m", "lattice_lengths_A": [4.58, 4.58, 4.58], "face": "(100)", "cells_in_the_ending": 1, "outer_planes_before_relaxing": "ZrN, ZrN at 2.3 Å", "on_the_relaxed_bare_face": "each element's outermost atom lies at a depth of 0.0 Å for N and 0.1 Å for Zr", "note": "The lattice lengths are the unstrained crystal's, and the bare levels the strained film's.", "bare_work_function_eV": 2.21}, "fit": "1 cell of ZrN(100) on 1 of TaP(001), with [01-1] along [010], in 11.0 Å² and 22 atoms; the film is strained by +2.4% and +2.4% in the plane and −0.6% along its normal", "values": {"work_of_separation_J_per_m2": 3.71, "shortest_distance_across_A": 2.15, "contact_potential_eV": -2.23}, "standard_errors": {}, "definitions": {"work_of_separation_J_per_m2": "The energy to part the interface into two relaxed slabs, with the film still strained.", "shortest_distance_across_A": "The shortest distance between an atom of the substrate and one of the film.", "contact_potential_eV": "The film's work function less the substrate's, on the bare faces that join."}, "search": ["the learned potential PET-MAD, with D3's dispersion, relaxed 32 placings, and has a work of separation of 5.28 J/m² for this one, against its own bare slabs", "TaP ends, before relaxing and in one cell of its face, in Ta, P at 0.9 Å, Ta at 2.8 Å", "ZrN ends, before relaxing and in one cell of its face, in ZrN, ZrN at 2.3 Å"], "other_endings": [], "bonding": "shortest distance across 2.15 Å (N–Ta, the film's atom first); contacts within 1.17 times their covalent radii and 0.7 Å of both atoms' shortest: N–Ta 9.1 per nm² at 2.15 Å, Zr–P 9.1 per nm² at 2.90 Å", "structure": {"cell_A": [[3.318, 0.0, 0.0], [0.0, 3.318, 0.0], [0.0, 0.0, 40.32]], "symbols": "P Ta P Ta P Ta P Ta P Ta Zr N Zr N Zr N Zr N Zr N Zr N", "substrate_atoms": 10, "positions_from_the_learned_potential_A": [[1.66, 1.65, 7.32], [0.01, 3.3, 8.23], [0.0, 1.65, 10.17], [1.66, 3.31, 11.14], [0.0, 0.0, 13.01], [1.66, 1.66, 13.96], [1.65, 0.0, 15.84], [3.31, 1.66, 16.76], [1.65, 1.67, 18.65], [3.31, 0.01, 19.48], [3.3, 0.01, 32.82], [1.65, 1.67, 33.0], [1.64, 1.67, 30.66], [3.31, 0.01, 30.69], [3.3, 0.01, 28.4], [1.64, 1.67, 28.4], [1.64, 1.67, 26.12], [3.3, 0.01, 26.12], [3.3, 0.01, 23.86], [1.65, 1.67, 23.82], [1.64, 1.67, 21.54], [3.3, 0.01, 21.64]], "relaxed_positions_A": [[1.66, 1.65, 7.32], [0.01, 3.3, 8.23], [0.0, 1.65, 10.17], [1.66, 3.31, 11.14], [0.0, 0.0, 13.01], [1.66, 1.66, 13.96], [1.66, 0.0, 15.85], [3.31, 1.66, 16.79], [1.66, 1.66, 18.68], [3.31, 0.0, 19.55], [3.31, 0.0, 32.86], [1.66, 1.66, 33.04], [1.65, 1.66, 30.69], [3.31, 0.0, 30.73], [3.31, 0.0, 28.43], [1.65, 1.66, 28.43], [1.65, 1.66, 26.16], [3.31, 0.0, 26.16], [3.31, 0.0, 23.91], [1.65, 1.66, 23.86], [1.65, 1.66, 21.58], [3.31, 0.0, 21.71]], "largest_force_eV_per_A": 0.069}, "notes_on_the_results": {"warnings": ["TaP has few states at its Fermi level, which its faces, strain or doping can therefore move, and it's calculated without spin–orbit coupling.", "Alone, the slab of TaP has rearranged, moving an atom of Ta by 2.0 Å. Its bare levels are that slab's, and the work is measured against it.", "The new slab is one more start, and not a search of the face's reconstructions, and the second joined cell is one more placing. A lower joined cell would have a higher work, and could have another line-up and dipole. The comparison with measurements had each search's own bare slabs and joined cell, so it doesn't test a work that is found this way."]}, "run_times": ["structure search with the learned potential PET-MAD and D3 (22 atoms): 68 s on 16 vCPUs (AMD EPYC).", "r²SCAN+rVV10 relaxation of a slab in our DFT code, 3 runs (10 to 22 atoms): 25 to 49 s each on 16 vCPUs (AMD EPYC, Intel Xeon).", "r²SCAN+rVV10 single point of a slab in our DFT code, 3 runs (10 to 22 atoms): 15 to 389 s each on 16 vCPUs (AMD EPYC, Intel Xeon).", "r²SCAN+rVV10 single point of a slab in our DFT code, 2 runs (22 atoms): 80 to 337 s each on 16 vCPUs (AMD EPYC, Intel Xeon).", "r²SCAN+rVV10 single point of a slab in our DFT code, 3 runs (10 to 12 atoms): 36 to 43 s each on 8 vCPUs (AMD EPYC).", "r²SCAN+rVV10 relaxation of a slab in our DFT code, 2 runs (10 to 22 atoms): 35 to 90 s each on 8 vCPUs (AMD EPYC).", "search of a film's placings with the learned potential PET-MAD and D3 (22 atoms): 30 s on 16 vCPUs (Intel Xeon)."]}